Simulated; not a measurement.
{"formula": "C34H26", "space_group": "P-1", "property": "spin–orbit splittings at the band edges", "method": {"name": "r²SCAN with spin–orbit coupling", "program": "dft", "known_error": "In our tests on 11 semiconductors with no atom heavier than tellurium, r²SCAN's split-off energies were typically 5% under the measured ones (in Carrier and Wei, arXiv:cond-mat/0403409), while its gaps are usually too narrow, and its spin splittings have had only one test against measurement (Sakano et al., arXiv:1205.3005)."}, "notes": ["The bands, and so the gap, were made self-consistent with spin–orbit coupling, with no atom moved.", "The crystal has an inversion, which with time reversal keeps every level twofold, so no band's spins are split.", "Coordinates of k are in the reciprocal axes of the conventional cell.", "The remaining notes are on the crystal's structure and ground state.", "In a crystal of molecules, the gap in r²SCAN+rVV10 was typically 35 to 45% narrower than by G₀W₀ in our tests."], "values": {"r²SCAN_gap_without_the_coupling_eV": 2.4, "r²SCAN_gap_with_the_coupling_eV": 2.4, "valence_top_at": "near k = (0, 0.46, 0.17)", "conduction_bottom_at": "Γ", "valence_spin_splitting_meV": 0, "valence_spin_splitting_coefficient_α_eV_Å": 0, "conduction_spin_splitting_meV": 0, "conduction_spin_splitting_coefficient_α_eV_Å": 0}, "structure": {"cell": {"a": 7.154, "b": 9.165, "c": 10.127, "alpha": 70.12, "beta": 74.14, "gamma": 74.15}, "sites": [["C", "2i", 0.0117, 0.5107, 0.3244], ["C", "2i", 0.0513, 0.2179, 0.2821], ["C", "2i", 0.0371, 0.1423, 0.9938], ["C", "2i", 0.1148, 0.6631, 0.7504], ["C", "2i", 0.1328, 0.5178, 0.7257], ["C", "2i", 0.138, 0.9032, 0.9193], ["C", "2i", 0.176, 0.3923, 0.3557], ["C", "2i", 0.1937, 0.2458, 0.3353], ["C", "2i", 0.1745, 0.0496, 0.913], ["C", "2i", 0.2796, 0.684, 0.7965], ["C", "2i", 0.2928, 0.7911, 0.8557], ["C", "2i", 0.3516, 0.109, 0.8186], ["C", "2i", 0.319, 0.7682, 0.3628], ["C", "2i", 0.4022, 0.1123, 0.6742], ["C", "2i", 0.3682, 0.7705, 0.2194], ["C", "2i", 0.468, 0.1694, 0.87], ["C", "2i", 0.435, 0.8264, 0.4158], ["H", "2i", -0.0073, 0.6245, 0.3422], ["H", "2i", 0.0674, 0.1023, 0.2689], ["H", "2i", 0.0615, 0.2578, 0.9835], ["H", "2i", 0.2637, 0.427, 0.7454], ["H", "2i", 0.1917, 0.7213, 0.4338], ["H", "2i", 0.3191, 0.1515, 0.3618], ["H", "2i", 0.2865, 0.4124, 0.3991], ["H", "2i", 0.3104, 0.0691, 0.6321], ["H", "2i", 0.2792, 0.7256, 0.1768], ["H", "2i", 0.4168, 0.6007, 0.7742], ["H", "2i", 0.4288, 0.1677, 0.9817], ["H", "2i", 0.3983, 0.8235, 0.5278], ["H", "2i", 0.4419, 0.7899, 0.8635]], "relaxed_in": "r²SCAN+rVV10", "starting_structure": "a measured one from the Crystallography Open Database"}, "ground_state": {"method": "r²SCAN+rVV10", "program": "dft", "energy_above_hull_meV_per_atom": 171, "magnetic_order": "none"}, "notes_on_the_results": {"notes": ["Without the coupling, neither edge is a threefold level that lies clear of the other bands, so no split-off energy is given.", "The remaining notes are on the crystal's structure and ground state.", "Its volume ends 6% smaller than in the measured structure from which it began. The calculation leaves out thermal and zero-point expansion."]}, "run_times": {"this_property": ["r²SCAN single point, 2 runs (60 atoms): 7 s (18 k-points) and 18 s (80 k-points) on 16 vCPUs (AMD EPYC).", "r²SCAN single point with band energies, 2 runs (60 atoms, 18 k-points): 19 s (bands at 59 k-points) and 26 s (bands at 93 k-points) on 16 vCPUs (AMD EPYC).", "r²SCAN+SOC single point with band energies (60 atoms, 18 k-points, with a search for the band edges over many further k-points): 22 s on 16 vCPUs (AMD EPYC).", "Together these used 25 vCPU-minutes."]}}